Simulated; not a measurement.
{"stack_from_the_bottom_up": "B2 RuSi(110) | about 7.5 O atoms per nm² | B2 RuSi(110)", "subject": "The electrical resistance and the adhesion of a join that holds foreign atoms, such as an etch, a precursor or the air leaves, as at the floor of a via in a chip's wiring.", "series": ["Conductors on both sides of about 7.5 O atoms per nm² (what changes is the conductor)", "O between two crystals of B2 RuSi(110) (what changes is its amount)", "About 7.5 foreign atoms per nm² between two crystals of B2 RuSi(110) (what changes is their element)"], "method": {"structure": "Plane-wave PAW r²SCAN in our DFT code, at 0 K, with a smooth cutoff centred on 540 eV and no spin–orbit coupling. The slab has 110 atoms and 60 Å², with vacuum beyond it and a dipole correction. Its crystals share one plane lattice, at which each bulk was relaxed along the normal. Each lead's outer planes keep that bulk's spacing, and the upper ones move as one block. The rest was relaxed with 12 k-points in the plane and 0.2 eV of Gaussian smearing, without spin.", "search": "The learned potentials PET-MAD-XS and PET-MAD proposed forms, in 2,700 relaxations and short anneals. Those varied each crystal's translation and twin, the foreign atoms' places, those of a compound's unlike atoms, and the number of each lead's atoms at its face (by whole formula units), which come from or go to its bulk. The first, independent searches ended 0.00, 0.10, 0.11 and 0.19 J/m² over PET-MAD's lowest, and others went on from their forms, so a lower one may well exist. r²SCAN relaxed 13 forms, and the lowest that kept both leads' crystals whole is given. The faces, their orientation and the repeat were chosen, and the foreign atoms were kept at the join and from forming a gas's molecules, so their loss wasn't tried.", "resistance": "Landauer transmission at zero bias between two semi-infinite perfect crystals, from plane-wave PAW DFT in our DFT code, in r²SCAN, PBEsol and LAK (the meta-GGA of Lebeda, Aschebrock and Kümmel), all on one structure. The junction's potential comes from a slab of 210 atoms, with about 15 Å or more of each crystal, k-points that span 38 Å or more, a Gaussian smearing of 0.1 eV and no search for lower electronic states. Each crystal's potential comes from a bulk run of its own. The plane waves fade out smoothly around 540 eV in r²SCAN, 510 eV in PBEsol and 570 eV in LAK. The conductance per area, G, is averaged over the electrons' energies at 300 K, with the atoms at rest, and is summed over 86 inequivalent k-points in r²SCAN, on a fixed mesh of 14×12. With G₁ and G₂ the perfect crystals' ballistic conductances, the specific resistance is 1/G − (1/G₁ + 1/G₂)/2, a formula that takes the arriving electrons' directions to be randomised. 1 fΩ m² is 10⁻¹⁵ Ω m².", "adhesion": "The work of separation is the least that was found for a cut at the join, with the foreign atoms free to take any place on either face, so a fast crack may need more. The leads' atoms only relax after each such move, though that can rebuild a face. None comes from or goes to the bulk on parting, so the faces keep any vacancies of the join. The potentials relaxed 868 partings, and r²SCAN their best 6. Those came from two independent searches, whose works agreed within 0.01 J/m². They tried other places for the foreign atoms only in cuts that ran among them or within about a plane of the nearest, though then from any depth, and only relaxed the other cuts. Each half keeps the stack's plane lattice, and was shaken and relaxed by r²SCAN, with no other search for reconstructions. The energies are single points with 30 k-points and 0.15 eV of smearing, extrapolated to none, each with a search for lower electronic states, which tries other magnetic orders in r²SCAN only. PBEsol and RPBE use r²SCAN's structures, scaled evenly to their own mean volume of the two leads."}, "checks_and_errors": {"resistance": "This method missed its lab check. On sharp joins of 27 pairs of elemental metals, the main method differed from the resistances measured in cold, mostly sputtered multilayers by a factor of 1.8 on average, with 16 too high, and several off by over threefold. A magnet counted by a quarter of the sum of its two spins' resistances. Without the 4 pairs that mix most in those samples the mean factor was 1.6. Where two pairs' measurements differ by over 75%, it ordered them rightly 83% of the time. Through a layer of h-BN it was many orders of magnitude under the one measurement, whose transferred sheet may not have been in clean contact. We found no usable measurement for a conducting liner, a residue or a compound's join. As a second code, SIESTA with TBtrans repeated 88 of our smaller junctions in PBEsol, on the same structures and by the same formula. Of those, 53 had a liner or residue, and 81 were drawn at random. It gave no result on 2 more. It hadn't finished 2 more. Our DFT code's whole resistance differed from SIESTA's by a median 1.9%, and by at most 17%.", "adhesion": "Works of adhesion missed our lab check, on 12 similar pairs, nearly all with Cu. Clean cells at 0 K differed from the measurements, most of which were made hot, by 99% of their size on average (10 too high).", "our_tests_of_these_stacks": "In 12 stacks, longer leads with refined k-points moved the resistance by under 4%, but by 9% through graphene. In eight, denser k-points moved the work by under 1%. The structure is far less sure. Nearly tied forms have differed twofold in resistance. In ten such joins a repeat of 1.6 to 2 times the area, with nearly the same amount, changed the resistance by a median 11% and by up to 33%. It changed the work by a median 11% and by up to 43%, except that the weakest join's doubled. Those changes include any misses of the searches. In 12 drawn at random, a search of twice the effort from another seed ended over 0.01 J/m² lower twice and higher twice, by up to 0.09 J/m² (about 4% of a typical work). ", "limits": "A join with foreign atoms is in the lowest form that was found with the conductors' faces free to rearrange, and not as a process would leave it. Leads of one conductor are aligned or twinned, so their clean join has no ordinary grain boundary and little or no resistance, whereas two conductors' has its own. The repeat is too small for wide islands. Semilocal functionals can make an oxide or a halide conduct too well."}, "layers_in_r²SCAN": {"lower RuSi": {"crystal": "CsCl type", "surface_cells": 5, "principal_strains_in_the_plane_percent": [0.0, 0.0], "strain_along_the_normal_percent": 0.0}, "O": {"atoms": {"O": 4}, "atoms_per_nm2": 6.7, "range_of_their_heights_A": 1.82}, "upper RuSi": {"crystal": "CsCl type", "surface_cells": 5, "principal_strains_in_the_plane_percent": [0.0, 0.0], "strain_along_the_normal_percent": 0.0, "least_angle_between_its_closest_rows_and_those_of_the_crystal_below_deg": 0}, "the_conductor's_atoms_at_the_join_beyond_two_perfect_faces": 6}, "resistance": {"by_method": {"r²SCAN": {"specific_resistance_fOhm_m2": 7.16, "conductance_per_fOhm_m2": 0.1053, "perfect_crystal's_ballistic_conductance_per_fOhm_m2": 0.429, "percent_of_channels_reflected": 75.5, "change_in_the_resistance_on_every_other_k_point_percent": -5.5}, "PBEsol": {"specific_resistance_fOhm_m2": 6.02, "conductance_per_fOhm_m2": 0.1216, "perfect_crystal's_ballistic_conductance_per_fOhm_m2": 0.455, "percent_of_channels_reflected": 73.2, "change_in_the_resistance_on_every_other_k_point_percent": -4.6}, "LAK": {"specific_resistance_fOhm_m2": 7.84, "conductance_per_fOhm_m2": 0.09846, "perfect_crystal's_ballistic_conductance_per_fOhm_m2": 0.431, "percent_of_channels_reflected": 77.2, "program's_estimate_of_the_k_sum's_error_in_the_conductance_percent": 0.8}}, "range_across_methods_as_percent_of_their_mean": 25.9, "what_it_adds_to_a_via_of_10_by_10_nm_in_r²SCAN_ohm": 71.6}, "adhesion": {"the weakest cut": {"work_of_separation_J_m2": {"r²SCAN": 2.15, "PBEsol": 2.37, "RPBE": 1.47}, "O_atoms_on_each_half": {"lower": 0, "upper": 4}, "outer_layers_of_each_relaxed_half_ending_at_its_face": {"lower": "5 Ru + 5 Si / 5 Ru + 5 Si / 5 Ru + 5 Si", "upper": "5 Ru + 4 Si / 4 Si + 3 Ru + 2 O (over 0.8 Å) / 2 O"}, "work_functions_of_the_parted_faces_in_r²SCAN_eV": {"lower half": 4.97, "upper half": 5.2}}}, "other_low_forms": [{"r²SCAN_energy_over_the_given_form_J_m2": 0.044, "the_conductor's_atoms_at_the_join_beyond_two_perfect_faces": 4, "r²SCAN_specific_resistance_fOhm_m2": 4.68}, {"r²SCAN_energy_over_the_given_form_J_m2": 0.046, "r²SCAN_specific_resistance_fOhm_m2": 6.18}], "with_copper_for_comparison": {"Cu(111) | about 7.5 O atoms per nm² | Cu(111)": {"specific_resistance_fOhm_m2": {"r²SCAN": 1.27, "PBEsol": 1.19, "LAK": 1.32}, "work_of_separation_J_m2": {"r²SCAN": 1.55, "PBEsol": 1.49, "RPBE": 0.67}}}, "bonds_and_charges_in_r²SCAN": {"O": {"its_atoms": {"O": {"atoms": 4, "mean_bader_charge_e": -1.57}}, "their_neighbours": {"O-O": {"shortest_A": 2.47}, "O-Si": {"shortest_A": 1.64, "within_2.12_A": {"for_each_atom": 1.8, "mean_A": 1.68}}, "O-Ru": {"shortest_A": 2.16, "within_2.53_A": {"for_each_atom": 1.8, "mean_A": 2.25}}}, "the_leads'_atoms_within_its_range_of_heights": {"Si": {"atoms": 5, "mean_bader_charge_e": 1.5}, "Ru": {"atoms": 3, "mean_bader_charge_e": -0.82}}, "the_leads'_atoms_that_it_touches_beyond_that_range": {"Ru": {"atoms": 6, "mean_bader_charge_e": -0.6}, "Si": {"atoms": 1, "mean_bader_charge_e": 1.4}}}, "the leads' deeper relaxed planes": {"lower RuSi": {"Ru": {"atoms": 10, "mean_bader_charge_e": -0.77}, "Si": {"atoms": 10, "mean_bader_charge_e": 0.83}}, "upper RuSi": {"Si": {"atoms": 10, "mean_bader_charge_e": 0.84}, "Ru": {"atoms": 10, "mean_bader_charge_e": -0.77}}}, "net_bader_charge_e_per_nm2": {"O": -10.4}}, "notes": ["From the bottom up, the repeat's layers of atoms around the O are 5 Ru + 5 Si / 5 Ru + 4 Si / 5 Si + 3 Ru + 2 O (over 1.2 Å) / 2 O / 5 Ru + 4 Si / 5 Ru + 5 Si, with 2.0, 2.0, 1.1, 1.3 and 2.0 Å between their mean heights. The plane there that the fewest bonds between the leads' atoms cross has 55% as many as in the lower crystal, counting a bond as fading from 2.6 to 2.9 Å.", "On parting, 2 Si of the leads moved by over 1 Å (up to 1.7), and the work includes whatever that rebuilding gains."], "structure": {"about": "The relaxed slab. Its first 20 atoms and its next 20 are perfect crystal, which the lower and the upper lead continue.", "cell_A": [[7.1371, 0.0, 0.0], [2.379, 8.4111, 0.0], [0.0, 0.0, 34.0]], "atoms_A": [["Ru", 2.379, 0.841, 8.56], ["Ru", 4.758, 4.206, 8.56], ["Ru", 7.137, 7.57, 8.56], ["Ru", 7.137, 2.523, 8.56], ["Ru", 2.379, 5.888, 8.56], ["Si", 4.758, 1.682, 8.56], ["Si", 7.137, 5.047, 8.56], ["Si", 0.0, 0.0, 8.56], ["Si", 2.379, 3.364, 8.56], ["Si", 4.758, 6.729, 8.56], ["Ru", 3.569, 7.57, 6.5], ["Ru", 3.569, 2.523, 6.5], ["Ru", 5.948, 5.888, 6.5], ["Ru", 5.948, 0.841, 6.5], ["Ru", 1.19, 4.206, 6.5], ["Si", 3.569, 0.0, 6.5], ["Si", 5.948, 3.364, 6.5], ["Si", 8.327, 6.729, 6.5], ["Si", 1.19, 1.682, 6.5], ["Si", 3.569, 5.047, 6.5], ["Si", 4.756, 6.636, 25.211], ["Si", 2.377, 3.272, 25.211], ["Si", 2.377, 8.319, 25.211], ["Si", 7.135, 4.954, 25.211], ["Si", 4.756, 1.59, 25.211], ["Ru", 7.135, 7.478, 25.211], ["Ru", 4.756, 4.113, 25.211], ["Ru", 2.377, 0.749, 25.211], ["Ru", 2.377, 5.795, 25.211], ["Ru", 7.135, 2.431, 25.211], ["Si", 3.566, 4.954, 27.271], ["Si", 1.187, 1.59, 27.271], ["Si", 8.324, 6.636, 27.271], ["Si", 5.945, 3.272, 27.271], ["Si", 5.945, 8.319, 27.271], ["Ru", 5.945, 5.795, 27.271], ["Ru", 3.566, 2.431, 27.271], ["Ru", 3.566, 7.478, 27.271], ["Ru", 1.187, 4.113, 27.271], ["Ru", 5.945, 0.749, 27.271], ["Ru", 6.029, 5.992, 14.653], ["Ru", 6.015, 0.906, 14.701], ["Ru", 8.236, 4.148, 14.672], ["Ru", 3.55, 7.557, 14.787], ["Ru", 3.587, 2.461, 14.691], ["Si", 8.363, 6.725, 14.692], ["Si", 1.222, 1.627, 14.799], ["Si", 3.726, 5.776, 16.265], ["Si", 3.59, 0.023, 14.835], ["Si", 5.952, 3.327, 14.58], ["Ru", 4.757, 4.184, 12.62], ["Ru", 7.141, 7.607, 12.652], ["Ru", 7.153, 2.525, 12.609], ["Ru", 2.345, 5.892, 12.64], ["Ru", 2.368, 0.816, 12.681], ["Si", 7.114, 5.057, 12.696], ["Si", 0.001, -0.005, 12.694], ["Si", 2.411, 3.407, 12.679], ["Si", 4.707, 6.686, 12.721], ["Si", 4.757, 1.664, 12.699], ["Ru", 3.555, 2.506, 10.606], ["Ru", 5.952, 5.899, 10.609], ["Ru", 5.953, 0.841, 10.593], ["Ru", 1.193, 4.204, 10.592], ["Ru", 3.574, 7.568, 10.612], ["Si", 5.938, 3.372, 10.629], ["Si", 8.336, 6.722, 10.641], ["Si", 1.198, 1.673, 10.61], ["Si", 3.563, 5.047, 10.61], ["Si", 3.572, -0.003, 10.614], ["Si", 5.914, 3.22, 18.97], ["Si", 6.016, 8.249, 18.922], ["Si", 2.32, 3.183, 17.152], ["Si", 1.179, 1.595, 19.044], ["Si", 6.858, 4.785, 16.632], ["Ru", 8.247, 4.049, 19.098], ["Ru", 5.931, 0.84, 18.977], ["Ru", 5.907, 5.703, 19.231], ["Ru", 3.59, 2.518, 18.998], ["Ru", 3.68, 7.617, 19.061], ["Si", 4.768, 1.577, 21.09], ["Si", 4.747, 6.638, 21.095], ["Si", 2.351, 3.275, 21.087], ["Si", 2.352, 8.287, 20.955], ["Si", 7.144, 5.016, 21.118], ["Ru", 7.122, 2.416, 21.13], ["Ru", 7.13, 7.519, 21.13], ["Ru", 4.723, 4.063, 21.176], ["Ru", 2.396, 0.804, 21.101], ["Ru", 2.396, 5.789, 21.136], ["Si", 5.961, 8.323, 23.123], ["Si", 3.551, 4.959, 23.14], ["Si", 1.194, 1.582, 23.141], ["Si", 8.319, 6.654, 23.159], ["Si", 5.94, 3.263, 23.167], ["Ru", 5.958, 0.749, 23.176], ["Ru", 5.945, 5.797, 23.167], ["Ru", 3.557, 2.42, 23.2], ["Ru", 3.578, 7.486, 23.152], ["Ru", 1.174, 4.116, 23.169], ["O", 2.956, 4.271, 15.996], ["Ru", 7.146, 2.508, 16.863], ["O", 7.567, 5.769, 17.742], ["Si", 4.789, 1.673, 16.867], ["O", 3.145, 5.936, 17.814], ["Ru", 2.408, 0.874, 16.87], ["O", 5.252, 5.28, 16.685], ["Si", 3.534, 4.962, 19.176], ["Si", 0.057, 0.018, 16.906], ["Ru", 7.303, 7.693, 16.721]]}, "run_times": ["r²SCAN relaxation of a bulk crystal, in our DFT code (2 atoms): 9 s on 16 vCPUs (Intel Xeon).", "r²SCAN relaxation of the bulk crystals on their common plane lattice, in our DFT code (2 atoms): 10 s on 16 vCPUs (AMD EPYC).", "search for the stack's forms with the learned potentials PET-MAD-XS and PET-MAD, 7 runs (110 atoms): 1,397 to 3,784 s each on 16 vCPUs (AMD EPYC, Intel Xeon).", "r²SCAN relaxation of the stack, in our DFT code, 13 runs (100 to 110 atoms): 320 to 2,707 s each on 16 vCPUs (AMD EPYC, Intel Xeon, Intel Xeon 6975P-C).", "r²SCAN single point of a strained bulk crystal, in our DFT code (2 atoms): 46 s on 16 vCPUs (Intel Xeon).", "r²SCAN single point, in our DFT code, 3 runs (108 to 110 atoms): 45 to 58 s each on one H100.", "search for the weakest cut with the learned potentials PET-MAD-XS and PET-MAD, 2 runs (110 atoms): 292 to 387 s each on 16 vCPUs (AMD EPYC, Intel Xeon).", "r²SCAN relaxation of one of the parted halves, in our DFT code, 12 runs (49 to 61 atoms): 91 to 490 s each on 16 vCPUs (Intel Xeon).", "r²SCAN single point, in our DFT code, 2 runs (50 to 60 atoms): 622 to 1,206 s each on 16 vCPUs (Intel Xeon).", "PBEsol relaxation of a bulk crystal, in our DFT code (2 atoms): 11 s on 16 vCPUs (Intel Xeon).", "PBEsol single point, in our DFT code, 2 runs (50 to 60 atoms): 264 to 617 s each on 16 vCPUs (AMD EPYC, Intel Xeon).", "RPBE relaxation of a bulk crystal, in our DFT code (2 atoms): 19 s on 16 vCPUs (AMD EPYC).", "RPBE single point, in our DFT code, 2 runs (50 to 60 atoms): 453 to 618 s each on 16 vCPUs (Intel Xeon).", "PBEsol single point, in our DFT code (110 atoms): 30 s on one H100.", "RPBE single point, in our DFT code (110 atoms): 579 s on 32 vCPUs (Intel Xeon).", "r²SCAN transmission in our DFT code, 3 runs (208 to 210 atoms): 76 to 81 s each on one H100.", "PBEsol transmission in our DFT code (210 atoms): 73 s on one H100.", "LAK transmission in our DFT code, 2 runs (210 atoms): 94 to 554 s each on one H100."]}